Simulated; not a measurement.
{"formula": "ZnSe", "space_group": "P6_3mc", "property": "effective masses", "method": {"name": "r²SCAN without spin–orbit coupling or phonons, as the bare bands' conductivity masses, averaged over each edge's carriers at 300 K", "program": "The DFT code and BoltzTraP2 26.3.1", "known_error": "In our tests against HSE06 with spin–orbit coupling, r²SCAN's mean masses were 8% off for the electrons of 12 semiconductors and 13% off for the holes of nine, which were mostly too light."}, "notes": ["A carrier's mass is the harmonic mean over directions.", "The distance to the next band is the least at one k-point, among the states within 0.1 eV of the edge.", "Spin–orbit coupling splits a degenerate valence top, and can make the holes' density-of-states mass lighter.", "The remaining notes are on the crystal's structure and ground state.", "A crystal with this formula and space group has been made, but this one began from another, predicted structure, and needn't have the same arrangement of atoms.", "The gap in r²SCAN is typically 20 to 30% too narrow, by our tests."], "structure": {"cell": {"a": 4.004, "c": 13.112}, "sites": [["Zn", "2a", 0, 0, 0], ["Zn", "2b", "1/3", "2/3", 0.2498], ["Se", "2a", 0, 0, 0.187], ["Se", "2b", "1/3", "2/3", 0.4374]], "relaxed_in": "r²SCAN", "starting_structure": "a calculated one from the Alexandria database"}, "values": {"electron_mass_mₑ": 0.13, "electron_masses_by_direction_mₑ": {"in the ab plane": 0.14, "along c": 0.13}, "electron_density_of_states_mass_mₑ": 0.13, "effective_density_of_conduction_states_at_300_K_per_cm3": 1.2e+18, "conduction_bottom_at": "Γ", "distance_to_the_next_conduction_band_eV": 0.96, "hole_mass_mₑ": 0.98, "hole_masses_by_direction_mₑ": {"in the ab plane": 0.9, "along c": 1.2}, "hole_density_of_states_mass_mₑ": 1.6, "effective_density_of_valence_states_at_300_K_per_cm3": 4.9e+19, "valence_top_at": "Γ", "distance_to_the_next_valence_band_eV": 0.0}, "measured": ["Measured on ZnSe (zincblende, F-43m): electron mass 0.14 m_e (300 K).", "Measured on ZnSe (phase not stated): electron mass 0.17 m_e (300 K, zincblende and wurtzite not distinguished).", "Measured on ZnSe (F-43m): electron mass 0.16 m_e (298 K, density-of-states).", "Measured on ZnSe (zincblende, F-43m): electron mass 0.145 m_e (300 K).", "Measured on ZnSe (F-43m): electron mass 0.17 m_e.", "Measured on ZnSe (zincblende, F-43m): electron mass 0.17 m_e (300 K, density-of-states).", "Measured on ZnSe (zincblende, F-43m): electron mass 0.14 m_e.", "Measured on ZnSe (phase not stated): hole mass 0.6 m_e (300 K, zincblende and wurtzite not distinguished).", "Measured on ZnSe (F-43m): hole mass 0.6 m_e (density-of-states).", "Measured on ZnSe (zincblende, F-43m): hole mass 0.6 m_e.", "Measured on ZnSe (zincblende, F-43m): hole mass 0.6 m_e (300 K)."], "ground_state": {"method": "r²SCAN", "program": "dft", "energy_above_hull_meV_per_atom": 0, "magnetic_order": "none"}, "notes_on_the_results": {"notes": ["Two bands meet at the valence top."]}, "run_times": {"this_property": ["r²SCAN single point with band energies, 4 runs (8 atoms, 72 k-points): from 16 s (bands at 37 k-points) to 24 s (bands at 42 k-points) on 4 vCPUs (AMD EPYC), summing to 83 s.", "r²SCAN single point with band energies, 2 runs (8 atoms, 72 k-points, bands at 320 k-points): 13 to 15 s each on 16 vCPUs (AMD EPYC).", "BoltzTraP2, band interpolation and Boltzmann transport (8 atoms, 8 bands, 185 irreducible k-points): 31 s on 4 vCPUs (AMD EPYC).", "Together these used 15 vCPU-minutes."]}}